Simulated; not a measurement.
{"formula": "CePtGa3", "space_group": "I4mm", "property": "Bader charges", "method": {"name": "r²SCAN, with Bader's analysis of the density", "program": "our DFT code", "known_error": "In our tests on over 100 crystals, our DFT code's and VASP's mean charges of an element differed by 0.01 e in the median, and by about 0.3 e at most, in perchlorates, where our DFT code's match a calculation with all the electrons."}, "notes": ["Sites are numbered by element in the order of the structure's list, and are given only where an element's atoms differ by 0.05 e or more.", "A Bader charge is not an oxidation state: in a salt it's usually smaller, and in an alloy it also counts how the atoms share the space.", "Our own script averages the atoms' charges, and gives any maximum of the density on a bond between two like atoms of a non-metal or metalloid to those atoms.", "Electrons between the atoms, as in an electride, count as an atom's unless the density has a maximum there.", "The values leave out spin–orbit coupling.", "The remaining notes are on the crystal's structure and ground state.", "r²SCAN leaves the 4f electron of trivalent Ce at the Fermi level, which can make an insulator a metal. A partly filled 4f shell has several states in r²SCAN, and a calculation can end in one that is up to 0.1 eV per atom above the lowest.", "r²SCAN can give a metal moments that are too large, or that the real one lacks, and can choose the wrong order."], "caution": "The crystal's structure or ground state is in some doubt; see the notes after the results.", "values": {"mean_charges_e": {"Ce": 1.56, "Pt": -1.53, "Ga": -0.01}, "charges_of_unlike_sites_e": {"Ga1": -0.29, "Ga2": 0.13}, "mean_basin_volumes_Å3": {"Ce": 21.5, "Pt": 25.3, "Ga": 17.1}}, "structure": {"cell": {"a": 4.323, "c": 10.498}, "sites": [["Ce", "2a", 0, 0, 0], ["Pt", "2a", 0, 0, 0.3575], ["Ga", "2a", 0, 0, 0.5901], ["Ga", "4b", 0, 0.5, 0.2391]], "relaxed_in": "r²SCAN", "starting_structure": "a calculated one from the Open Quantum Materials Database"}, "ground_state": {"method": "r²SCAN", "program": "our DFT code", "energy_above_hull_meV_per_atom": 6, "magnetic_order": "antiferromagnetic", "kind_of_order_is_decided_in_this_method": false}, "notes_on_the_results": {"notes": ["The remaining notes are on the crystal's structure and ground state.", "The crystal lies 6 meV per atom above another structure of this formula, one built by analogy in space group Cmcm.", "The magnetic order is undecided, since the lowest states are too close to rank with confidence."]}, "run_times": {"this_property": ["Our DFT code, r²SCAN single point with Bader charges (10 atoms, 480 k-points, spin-polarised): 2.8 min on 16 vCPUs (AMD EPYC)."]}}